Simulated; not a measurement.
{"formula": "Ba3NbO6", "space_group": "P1", "property": "piezoelectric response", "method": {"name": "r²SCAN, from the Berry phases and stresses of strained cells, the Born charges and the vibrations at Γ, at 0 K, with those charges from Berry phases, and with the electronic permittivity in HSE06, in its magnetic order", "program": "dft", "known_error": "In our tests of r²SCAN on three crystals like wurtzite, d₃₃ was 2 to 20% from the measured one, and a soft crystal's coefficients, or those whose electrons' and atoms' parts largely cancel, can be much further off; none of those tests was on a magnet."}, "notes": ["Perturbation theory here doesn't take r²SCAN with spin, so the electronic permittivity, on which k² and g rest in part, is HSE06's. In our tests HSE06's electronic permittivity was 5% below the measured one in MnO, and 7 to 25% below PBEsol+U's in four oxides.", "The coefficients are the independent ones of one domain, in Voigt's notation, with x along a and y in the plane of a and b. e is for a held strain, and d for a free crystal. Both change sign in the inverted crystal.", "The remaining notes are on the crystal's structure and ground state.", "Where the moments lie on non-metals, the gap in r²SCAN can be far narrower than a hybrid functional's.", "r²SCAN can choose the wrong magnetic order, or give one to a crystal that really has none."], "caution": "The crystal's structure or ground state is in some doubt; see the notes after the results.", "structure": {"cell": {"a": 6.105, "b": 6.125, "c": 6.422, "alpha": 61.35, "beta": 61.5, "gamma": 61.22}, "sites": [["Ba", "1a", 0, 0, 0], ["Ba", "1a", 0.2155, 0.2688, 0.2811], ["Ba", "1a", 0.4578, 0.5027, 0.5597], ["Nb", "1a", 0.7297, 0.7628, 0.754], ["O", "1a", 0.4335, 0.9141, 0.6162], ["O", "1a", 0.4518, 0.6162, 0.1041], ["O", "1a", 0.5121, 0.0171, 0.9593], ["O", "1a", 0.8624, 0.4571, 0.6536], ["O", "1a", 0.9048, -0.0029, 0.4729], ["O", "1a", 0.9976, 0.594, 0.9234]], "relaxed_in": "r²SCAN", "starting_structure": "a calculated one from the Alexandria database"}, "values": {"largest_longitudinal_e_C_per_m2": 1.04, "largest_longitudinal_d_pC_per_N": 13.9, "largest_shear_d_pC_per_N": 37.2, "size_of_hydrostatic_d_pC_per_N": 4.5, "largest_longitudinal_g_mV_m_per_N": 63.4, "largest_thickness_coupling_k2_percent": 3.5, "largest_shear_thickness_coupling_k2_percent": 5.2, "largest_clamped_film_e31f_C_per_m2": 0.85, "largest_harvesting_figure_GPa": 3.6, "e_C_per_m2": {"e11": 0.81, "e12": 0.4, "e13": -0.13, "e14": 0.18, "e15": 0.23, "e16": 0.43, "e21": 0.06, "e22": -0.53, "e23": -0.05, "e24": -0.4, "e25": 0.08, "e26": 0.1, "e31": 0.04, "e32": -0.12, "e33": -0.17, "e34": -0.15, "e35": 0.05, "e36": 0.06}, "d_pC_per_N": {"d11": 7.4, "d12": 11.1, "d13": -14.7, "d14": 6.2, "d15": 14.7, "d16": 14.0, "d21": 3.6, "d22": -10.7, "d23": 5.0, "d24": -9.8, "d25": -1.3, "d26": -1.4, "d31": 1.5, "d32": -0.1, "d33": -2.3, "d34": -3.2, "d35": 2.3, "d36": 1.5}}, "ground_state": {"method": "r²SCAN", "program": "dft", "energy_above_hull_meV_per_atom": 93, "magnetic_order": "ferromagnetic", "kind_of_order_is_decided_in_this_method": false}, "notes_on_the_results": {"notes": ["Elastic constants, with the atoms free and no field: C₁₁ = 126, C₁₂ = 65.5, C₁₃ = 65.1, C₂₂ = 106, C₂₃ = 76.8, C₃₃ = 124, C₄₄ = 40.5, C₅₅ = 36.9 and C₆₆ = 36.4 GPa, among others.", "The longitudinal e is largest in size along (x, y, z) = (0.94, 0.32, 0.15), at +1.04 C/m². Of that, +0.06 comes from the electrons with the atoms held, and +0.98 from the atoms' shifts.", "A plate's most nearly longitudinal thickness vibration has a coupling k² of up to 3.5%, with the plate's normal along (x, y, z) = (0.93, 0.33, 0.13). Along it, the static permittivity with the cell held is 24.8, and the stiffness against stretching is 134 GPa. A shear thickness vibration's k² is up to 5.2%, with the normal along (x, y, z) = (0.50, 0.64, 0.58). Its motion is along (x, y, z) = (0.87, −0.31, −0.39), with an e of 0.58 C/m² in size and a stiffness at zero field of 37.2 GPa. The static permittivity along that normal is 18.9.", "In a film that its substrate holds in the plane, the transverse coefficient e₃₁,f, which is the charge on its faces for a stretch in the plane, is up to 0.85 C/m² in size, with the film's normal along (x, y, z) = (−0.78, 0.31, 0.54). With that normal, e₃₁,f is −0.85 C/m² for a stretch along (x, y, z) = (0.56, 0.73, 0.39), against +0.28 for one across that. Of the −0.85, +0.04 comes from the electrons with the atoms held, and −0.89 from the atoms' shifts. The harvesting figure e₃₁,f²/ε is up to 3.6 GPa, with the normal along (x, y, z) = (−0.75, 0.25, 0.62), where e₃₁,f is 0.84 C/m² in size and the film's relative permittivity is 22.5.", "In size, the largest longitudinal d is 13.9 pC/N, along (x, y, z) = (0.90, 0.38, 0.22). The largest voltage coefficient g of a plate with electrodes on its faces, which is d over the free crystal's permittivity, both along its normal, is 63.4 mV m/N, along (x, y, z) = (−0.08, 0.94, 0.32). The largest shear coefficient of any cut is 37.2 pC/N in size, with the field along (x, y, z) = (0.87, −0.47, 0.13), and the shear in the plane normal to the field. The hydrostatic coefficient, which is the polarisation that an equal pressure on all sides gives, is 4.5 pC/N in size.", "For comparison, the crystal was relaxed again and calculated wholly in PBEsol. Its volume there is 2.7% smaller. Its gap on the k-mesh is then 0.45 eV. That gives a largest longitudinal e of 1.25 C/m² and d of 15.7 pC/N. That relaxation, and any run in PBEsol with phonons or Berry phases, count in this record's times, but not in its values.", "The remaining notes are on the crystal's structure and ground state.", "The magnetic order is undecided, since the lowest states are too close to rank with confidence.", "The gap depends on the order: in r²SCAN and on the same k-points, another state, with opposed spins and no net moment, has a gap that is 0.05 eV wider."]}, "run_times": {"this_property": ["r²SCAN finite-difference Γ-point phonons with their ground state (10 atoms, 5×5×5 k-mesh, spin-polarised): 17 min on 16 vCPUs (AMD EPYC).", "r²SCAN single point with Berry-phase polarisation, 74 runs (10 atoms, spin-polarised): from 40 s to 62 s (both of those: 6×6×6 k-mesh) on 16 vCPUs, summing to 64 min.", "HSE06 single point (10 atoms, 48 k-points, spin-polarised): 47 s on 16 vCPUs (AMD EPYC).", "HSE06 DFPT permittivity and Born charges with their ground state (10 atoms, 48 k-points, 192-point k-mesh for the field's response in a reduced basis, 384-point k-mesh for the sum of the electric susceptibility, 2×2×2 k-mesh for the exact exchange in that response, spin-polarised): 33 min on 32 vCPUs (AMD EPYC).", "PBEsol single point (10 atoms, 60 k-points, spin-polarised): 19 s on 4 vCPUs (AMD EPYC).", "PBEsol single point (10 atoms, 6×6×6 k-mesh, spin-polarised): 19 s on 16 vCPUs (AMD EPYC).", "PBEsol relaxation (10 atoms, 5×5×5 k-mesh, spin-polarised, 9 steps): 35 s on 16 vCPUs (AMD EPYC).", "PBEsol single point with band energies, 2 runs (10 atoms, 6×6×6 k-mesh, spin-polarised): 25 s (bands at 74 k-points) and 41 s (bands at 422 k-points) on 16 vCPUs (AMD EPYC).", "PBEsol DFPT Γ-point phonons, permittivity and Born charges with their ground state (10 atoms, 6×6×6 k-mesh, 6×6×6 k-mesh for the field's response in a reduced basis, 800-point k-mesh for the sum of the electric susceptibility, spin-polarised): 13 min on 16 vCPUs (AMD EPYC).", "PBEsol single point with Berry-phase polarisation, 13 runs (10 atoms, 448 k-points, spin-polarised): 63 s to 1.7 min each on 16 vCPUs, summing to 17 min.", "Together these used 48 vCPU-hours."]}}